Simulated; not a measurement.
{"formula": "Sr6ScCr(BO3)6", "space_group": "R-3", "property": "magnetocrystalline anisotropy and orbital moments", "method": {"name": "r²SCAN with spin–orbit coupling, in the projected form, by second variation", "program": "dft", "known_error": "On insulators with first-row d³ or high-spin d⁵ ions in our tests, it missed the measured anisotropy by up to 0.35 meV per magnetic atom. On eight of those in the DFT code, second variation missed by up to 0.13 meV, which was half of that crystal's measured value, and gave the wrong sign for one with a tiny anisotropy. r²SCAN has no unique form for spins that can tilt. On 60 random magnets with small cells, in the DFT code but with older PAW data and coarser k-meshes, the spin–orbit part in its multicollinear form, which we trust less, differed from the projected form's by a median of 21%, and had the other sign for 6. In the projected form, second variation came within 10% of self-consistent runs for 56 of the 58 of those that had both."}, "notes": ["These values belong to the calculated collinear order, which may well not be the real one, and another order would have others.", "The anisotropy is for 0 K, and includes the dipolar energy. We haven't tested the orbital moments against measurements.", "The remaining notes are on the crystal's structure and ground state.", "In our tests on oxides, the gap in r²SCAN with a U missed measured ones by 0.5 eV on average, and was about as often too wide as too narrow.", "r²SCAN+U can choose the wrong magnetic order, or give one to a crystal that really has none."], "caution": "Some of these results are doubtful; see the notes after them.", "structure": {"cell": {"a": 12.069, "c": 9.061}, "sites": [["Sr", "18f", 0.0409, 0.4722, 0.3053], ["Sc", "3a", 0, 0, 0], ["Cr", "3b", 0, 0, 0.5], ["B", "18f", 0.0559, 0.1887, 0.236], ["O", "18f", 0.0093, 0.2645, 0.1874], ["O", "18f", 0.0294, 0.8767, 0.1425], ["O", "18f", 0.0462, 0.1575, 0.3845]], "relaxed_in": "r²SCAN+U (U = 1 eV on Cr)", "starting_structure": "a calculated one from the Materials Cloud three-dimensional crystals database, as copied in the data set Massive Atomic Diversity"}, "values": {"anisotropy_constant_MJ_per_m3": -0.0025, "anisotropy_energy_meV_per_magnetic_atom": -0.0059, "easy_plane_at_right_angles_to": "c", "direction_is_clear_of_the_known_error": false, "spin_magnetisation_T": 0.09, "orbital_moments_μB": {"spins along c": {"Cr": -0.024}, "spins along a": {"Cr": -0.023}}}, "ground_state": {"method": "r²SCAN+U", "program": "dft", "energy_above_hull_meV_per_atom": 0, "magnetic_order": "ferromagnetic", "kind_of_order_is_decided_in_this_method": false}, "notes_on_the_results": {"notes": ["Spin–orbit coupling is added to the collinear state by second variation. In r²SCAN the spin moments within atomic spheres are Cr 2.42 μB. This calculation leaves out the U, so its moments and gap differ from the ground state's. Without spin–orbit coupling, and on a rough k-mesh, the gap is about 3.6 eV.", "The spins come out lying in the plane at right angles to c. Along c they cost 0.0059 meV per magnetic atom more, so K = −0.0025 MJ/m³. K is less than semilocal functionals usually miss by in an insulator, so which direction is easier isn't settled.", "In meV per magnetic atom, the energy along a less that along c is made of −0.0028 from spin–orbit coupling in second variation and −0.0031 from the dipolar fields between the atoms (without a sample's shape). Half the change in each element's spin–orbit energy is Sr −0.0007, Sc +0.0002, Cr +0.0019, B −0.0002, O −0.0040. That splits what two elements cause together equally between them, and would add up to the first part if second order were exact.", "Orbital moments are means over a site's atoms, projected on orthogonalised (Löwdin) atomic orbitals, in second variation, and positive where parallel to the atom's spin.", "The anisotropy field 2|K|/M would be 0.068 T, but no field, magnetic hardness or energy product is given as a value, since K's sign isn't settled.", "The dipolar part is summed over the spin density of the run without spin–orbit coupling. It leaves out each atom's field on itself, taking an atom to be all the points that lie nearest to it. With touching spheres as the atoms, it would be +0.0012 meV per magnetic atom, in place of −0.0031.", "In its projected form, r²SCAN sees the spin density only along the direction that is being tested, so a tilt of the spins away from that direction has no exchange field.", "The finest k-mesh has 216 points, with a smearing of 0.05 eV. The directions are compared by their free energies at that smearing. The PAW data and the cutoff, of 594 eV, are the defaults of the DFT code.", "The remaining notes are on the crystal's structure and ground state.", "The magnetic order is undecided, since the lowest states are too close to rank with confidence. The spins lie 7.6 Å or more apart and hardly couple, so they would be paramagnetic at all but the lowest temperatures."]}, "run_times": {"this_property": ["r²SCAN single point (32 atoms, 3×3×3 k-mesh, spin-polarised): 26 s on 4 vCPUs (Intel Xeon).", "NumPy and SciPy, dipolar sum over the spin density: 46 s on 4 vCPUs (Intel Xeon).", "r²SCAN single point with force-theorem magnetic anisotropy, continued from the converged state (32 atoms, 3×3×3 k-mesh, 6×6×6 k-mesh for the non-self-consistent bands, spin-polarised): 3.1 min on 4 vCPUs (Intel Xeon).", "Together these used 17 vCPU-minutes."]}}